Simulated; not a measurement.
{"formula": "Cs3Bi2I6Cl3", "space_group": "P-3m1", "property": "the gap and the moments in a hybrid functional", "method": {"name": "a hybrid functional, starting from the crystal as relaxed in r²SCAN+rVV10", "program": "dft", "settings": {"hybrid": "r2SCAN0"}, "run_in": "r²SCAN0", "as_run": ["The DFT code calculated the crystal as relaxed in r²SCAN+rVV10, with no atom moved, in r²SCAN0, which has 25% exact exchange at every range, with the rest of exchange and correlation from r²SCAN."], "in_general": "Bands and any moments are made self-consistent in the hybrid from the ground state's magnetic order, with atoms held and without spin–orbit coupling. The less a crystal screens, the more exact exchange it needs. In our tests against 125 nonmagnetic solids' measured gaps, HSE06 was mostly nearer where PBE0 gave under 5 eV, which averaged 0.5 too wide. PBE0 was nearer above. Beyond 6.5 eV both fell short. The DFT code gives the levels and the moments, and our own scripts find the band edges among them.", "caveats": ["Spin–orbit coupling, which is left out, may narrow this gap. In our tests on 266 insulators with bismuth, pooled over methods from PBE and r²SCAN to hybrids and G₀W₀, it took 0.45 eV off the gap in the median, and up to 1.7."]}, "notes": ["The DFT code calculated the crystal as relaxed in r²SCAN+rVV10, with no atom moved, in r²SCAN0, which has 25% exact exchange at every range, with the rest of exchange and correlation from r²SCAN."], "structure": {"cell": {"a": 8.231, "c": 9.941}, "sites": [["Cs", "1a", 0, 0, 0], ["Cs", "2d", "1/3", "2/3", 0.3148], ["Bi", "2d", "1/3", "2/3", 0.8353], ["I", "6i", 0.163, 0.837, 0.67], ["Cl", "3e", 0.5, 0, 0]], "relaxed_in": "r²SCAN+rVV10", "starting_structure": "a calculated one, made by putting other elements into a structure from the Materials Project or the Crystallography Open Database and relaxing it with the learned potential PET-OMat"}, "values": {"band_gap_by_r²SCAN0_in_eV": 3.48}, "notes_on_the_results": {"notes": ["Band gap (r²SCAN0): 3.48 eV, indirect, from a point near k = (0.12, 0.08, 0) to Γ. At their nearest, the two edges' k-points lie 0.15 Å⁻¹ apart. The least direct gap is 3.51 eV, at Γ. Spin–orbit coupling, which is left out, may narrow this gap. In our tests on 266 insulators with bismuth, pooled over methods from PBE and r²SCAN to hybrids and G₀W₀, it took 0.45 eV off the gap in the median, and up to 1.7. r²SCAN+rVV10's own gap is 2.26 eV, and its least direct gap is 2.29 eV. Here k is in the reciprocal axes of the conventional cell."]}, "run_times": {"this_calculation": ["r²SCAN0 single point with band energies (14 atoms, 18 k-points, bands at 4 k-points): 59 s on 16 vCPUs (Intel Xeon)."]}}